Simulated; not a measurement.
{"formula": "BaLaCuSeS2", "space_group": "Cmcm", "property": "Seebeck coefficient against doping and temperature", "of": {"carriers": "holes"}, "method": {"name": "Boltzmann equation at a constant relaxation time, on HSE06's bands with spin–orbit coupling", "program": "The DFT code and BoltzTraP2 26.3.1", "known_error": "In our only tests with gaps over 1 eV in r²SCAN, on three oxides and TiCoSb, whose gaps reach 2.2 eV, it fell short of all 14 measured coefficients, typically by a third. Our tests had bands that were fitted to HSE06's levels at fewer k-points. Our checks add no k-points between the lines that a note describes, so a value can occasionally be off by several times what they show, above all where many bands cross near an edge, as in a supercell."}, "notes": ["Each mass is that of one parabolic band with as many holes and the same conductivity or Seebeck coefficient.", "The values without an axis are for grains of all orientations side by side.", "While one sign of carrier conducts, the coefficient depends on how the relaxation time changes with energy, and not on its length. The second set of values has scattering in proportion to the density of states, which in doped crystals missed measurements by more, nearly always falling short, and sometimes had the wrong sign.", "Doping only moves the Fermi level in the static crystal's bands, which is crude at 10²¹ per cm³. Phonon drag and polarons are left out, and whether the crystal can be so doped or so heated isn't calculated.", "The remaining notes are on the crystal's structure and ground state.", "r²SCAN+rVV10 puts Cu's and Ag's filled d levels too high, so such a compound's gap is typically 0.6 to 1.1 eV too narrow, and can close."], "values": {"net_doping_per_cm3": [1e+18, 1e+19, 1e+20, 1e+21], "seebeck_coefficient_microvolt_per_K": {"300 K": [504, 312, 159, 63], "600 K": [648, 451, 264, 115], "900 K": [722, 524, 330, 157]}, "seebeck_coefficient_with_scattering_by_density_of_states_microvolt_per_K": {"300 K": [412, 219, 65, 12], "600 K": [535, 339, 156, 36], "900 K": [614, 416, 224, 69]}, "seebeck_coefficient_by_axis_microvolt_per_K": {"a": {"300 K": [486, 294, 142, 72], "600 K": [641, 445, 263, 132], "900 K": [731, 533, 341, 176]}, "b": {"300 K": [512, 320, 160, 68], "600 K": [650, 453, 266, 118], "900 K": [722, 524, 329, 154]}, "c": {"300 K": [536, 344, 183, null], "600 K": [656, 458, 266, null], "900 K": [709, 511, 315, 130]}}, "conductivity_over_relaxation_time_1e18_per_ohm_m_s": {"300 K": [0.027, 0.27, 2.2, 16], "600 K": [0.019, 0.19, 1.8, 14], "900 K": [0.015, 0.14, 1.4, 11]}, "conductivity_over_relaxation_time_by_axis_1e18_per_ohm_m_s": {"a": {"300 K": [0.046, 0.44, 3.3, 21], "600 K": [0.028, 0.28, 2.6, 20], "900 K": [0.022, 0.22, 2.1, 18]}, "b": {"300 K": [0.013, 0.12, 1.1, 7.4], "600 K": [0.0092, 0.092, 0.87, 6.6], "900 K": [0.007, 0.07, 0.68, 5.6]}, "c": {"300 K": [0.024, 0.23, 2.3, 19], "600 K": [0.02, 0.2, 1.9, 15], "900 K": [0.015, 0.15, 1.4, 11]}}, "fermi_level_below_the_valence_band_top_eV": {"300 K": [-0.08, -0.02, 0.06, 0.19], "600 K": [-0.25, -0.13, 0.0, 0.17], "900 K": [-0.45, -0.27, -0.08, 0.13]}, "conductivity_mass_in_electron_masses": {"300 K": [1.0, 1.1, 1.3, 1.8], "600 K": [1.5, 1.5, 1.6, 2.1], "900 K": [1.9, 1.9, 2.0, 2.5]}, "seebeck_mass_in_electron_masses": {"300 K": [1.1, 1.1, 1.4, 2.1], "600 K": [1.7, 1.7, 1.8, 2.1], "900 K": [2.0, 2.0, 2.0, 2.2]}, "highest_power_factor_over_relaxation_time_1e10_W_per_m_K2_s": {"300 K": 7.3, "600 K": 19, "900 K": 28}, "doping_at_that_power_factor_per_cm3": {"300 K": 4e+20, "600 K": 6e+20, "900 K": 1e+21}, "seebeck_coefficient_at_that_power_factor_microvolt_per_K": {"300 K": 94, "600 K": 144, "900 K": 160}, "with_a_coefficient_of_at_least_100_microvolt_per_K": {"highest_power_factor_over_relaxation_time_1e10_W_per_m_K2_s": {"300 K": 7.3}, "doping_at_that_power_factor_per_cm3": {"300 K": 4e+20}, "seebeck_coefficient_at_that_power_factor_microvolt_per_K": {"300 K": 100}}, "gap_of_these_bands_eV": 2.12}, "structure": {"cell": {"a": 4.173, "b": 13.638, "c": 11.053}, "sites": [["Ba", "4c", 0, 0.2444, 0.25], ["La", "4a", 0, 0, 0], ["Cu", "4c", 0, 0.5321, 0.25], ["Se", "4c", 0, 0.9252, 0.25], ["S", "8f", 0, 0.3683, 0.5791]], "relaxed_in": "r²SCAN+rVV10", "starting_structure": "a calculated one from the Open Quantum Materials Database"}, "ground_state": {"method": "r²SCAN+rVV10", "program": "dft", "energy_above_hull_meV_per_atom": 27, "magnetic_order": "none"}, "notes_on_the_results": {"notes": ["HSE06's levels were calculated at every k-point. A rough fit to them, from r²SCAN's bands, served only to choose the first of those k-points.", "The bands have a gap of 2.12 eV, against a gap of 1.55 eV in r²SCAN with spin–orbit coupling. HSE06 places f bands only roughly, so these results would be unreliable if the narrow f bands of La lay near a band edge, which this calculation doesn't tell.", "Within 0.3 eV of their top, the valence bands have maxima at Γ (one valley), at Γ (one valley, 0.07 eV lower) and at Γ (one valley, 0.19 eV lower).", "The sums count the calculated bands' states within 1.2 eV of the band edges, with BoltzTraP2's limit on the Fermi function's argument (fd._FD_XMAX) set to 60. For the second set, our script finds the mean squared velocity at each energy in bins of 0.005 meV, on up to eight randomly shifted k-meshes.", "BoltzTraP2 interpolated the bands from 288 k-points that symmetry leaves distinct, and misses further points near the edges by about 1 meV. The crystal's lattice planes lie up to 11.1 Å apart, so each k-point near a band edge was put on a line of 12 across the zone, at right angles to those planes. As a check, the sums were repeated with lines of half as many, and with a Fourier series that is smoother from one line to the next, each time with other random shifts. That changes the given tables of Seebeck coefficients and conductivities by 5% or less, with a coefficient's size taken as at least 86 μV/K and at most 500. Any that it changes by over 5%, or doesn't give, is null, as is an axis's coefficient wherever its conductivity is. So is any mass or power factor that rests on one, or itself changes by over 10%, or whose best doping isn't settled.", "The highest power factor is sought among the dopings of 10¹⁷ to 10²¹ per cm³ that give the coefficient the carriers' own sign, and leave the Fermi level within 0.5 eV of the gap. At 300 K its coefficient is under 100 μV/K in size, so the carriers' own conduction of heat would leave a poor thermoelectric."]}, "run_times": {"this_property": ["r²SCAN single point, 2 runs (12 atoms): 15 s (40 k-points) and 26 s (144 k-points) on 4 vCPUs (AMD EPYC).", "r²SCAN single point with band energies, 2 runs (12 atoms, 40 k-points): 14 s (bands at 8 k-points) and 31 s (bands at 52 k-points) on 4 vCPUs (AMD EPYC).", "r²SCAN+SOC single point with band energies, 5 runs (12 atoms, 40 k-points): from 14 s (bands at 6 k-points) to 43 s (bands at 76 k-points) on 16 vCPUs (AMD EPYC), summing to 2.1 min.", "Gaussian-process model of a hybrid's correction to the bands, 4 runs: 1 to 2 s each on 4 vCPUs (Intel Xeon), summing to 6 s.", "HSE06+SOC single point with band energies, 3 runs (12 atoms, 12 k-points, light settings): from 2.3 min to 2.4 min (both of those: bands at 12 k-points) on 16 vCPUs (AMD EPYC), summing to 7.0 min.", "HSE06+SOC single point with band energies, 4 runs (12 atoms, 12 k-points, light settings): from 15 min (bands at 77 k-points) to 59 min (bands at 83 k-points) on 16 vCPUs (Intel Xeon), summing to 1.8 h.", "BoltzTraP2, band interpolation and Boltzmann transport, 3 runs (12 atoms, 9 bands): from 8 s to 11 s (both of those: 288 irreducible k-points) on 4 vCPUs (Intel Xeon), summing to 30 s.", "BoltzTraP2, band interpolation and search for valleys (12 atoms, 9 bands, 131 irreducible k-points): 2 s on 4 vCPUs (Intel Xeon).", "Together these used 32 vCPU-hours."]}}